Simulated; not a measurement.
{"what": "Modifying a surface, as before an etch: added H, on bare Ir(111)", "coverage": "12 H atoms in the cell, which is 15.7 per nm², or 1 for each (1×1) cell of the unreconstructed face", "series": "The coverage changes, through 1, 3, 4, 6, 9, 12 and 18 in the cell.", "method": "Plane-wave PAW DFT in our DFT code, with a smooth cutoff centred on 570 eV, a shifted 4×4 mesh, a dipole correction, and Gaussian smearing of 0.2 eV, extrapolated to zero. Slabs and gases were relaxed in r²SCAN+rVV10. RPBE and rev-vdW-DF2 are single points on the r²SCAN+rVV10 structures and lattice, and of those only rev-vdW-DF2 has dispersion. The cell keeps the untreated lattice, so a modified layer can be strained. Energies have no zero-point, thermal or spin–orbit terms, and none is a barrier. Each slab's energy had a search for lower electronic states, spin-polarised ones included. Each gas is the lowest of a few shapes, in each functional's own lowest spin, which needn't be the measured ground state.", "starting_surface": "Ir₆₀, over 76.4 Å². The slab was cut from the bulk crystal, with 5 atomic layers. The lowest 2 are held at the bulk's places.", "search": "Basin hopping with short anneals, on the learned potentials PET-MAD-XS and PET-MAD-S (1.6), which have no spin, tried 21,075 structures, with the added atoms on the surface, in its bonds and beneath it. The lowest structures with other added elements were also tried here, first on a learned potential. The structure shown was missed by this coverage's own search, and made from the lowest with another element in the added one's place. The surface's own atoms could move, but none was added or lost. A structure didn't count if a molecule had come off (but for a hydride that hydrogen bonds hold), if two like added atoms had bonded, if one lay among the held atoms, or if it stood over 6 Å above the starting top. DFT calculated 17 of them and relaxed 6, with PET-MAD-S choosing the optimiser's steps. DFT ranked them without spin, apart from the few that had a search for lower states. The lowest in this cell needn't be the real surface's form, nor one that it can reach.", "known_errors": "This kind's check against measurements passed for structures, and missed for energies and levels. In r²SCAN+rVV10, 25 bond lengths of adatoms on metals, Si and Ge were off by a mean 1.3% (0.03 Å), and the commonest site was right in all 30 layers, though for I on Ni(100) the lowest structure was a rebuilt one, and not the measured overlayer. It overbound H, O, Cl and I on metals by a mean 12% of the bond to the free atom (0.41 eV in 14 cases, against a mark of 8%), and by 28% in the four with a halogen. On those 14, rev-vdW-DF2 erred by 12% and RPBE by 5%. They take the lowest calculated coverage, which can be below the measured one. In r²SCAN+rVV10, eight changes of a work function, ionisation energy or electron affinity were off by a mean 38% (0.51 eV, against a mark of 25%), and 11 of 12 measured signs were right. The largest error was 87% (2.6 eV), for O on diamond, where the search found a rebuilt layer that the real surface needn't have. Against nine measured enthalpies of reactions among main-group gases, the bare electronic energies were off by a mean 2% (0.16 eV) in r²SCAN+rVV10, 8% in RPBE, 5% in rev-vdW-DF2 and 2% in HSE06. Against four of tungsten's fluorides, which also lack spin–orbit coupling, r²SCAN+rVV10 overbound by a mean 7% (0.9 eV). Removal energies haven't been checked against measurements, and aren't etch rates. They can jump by several eV between coverages, with how well the hole heals. Of about 1,600 whose remaining atoms another calculation also reached, a fifth were over 10% lower with the rest in its lowest known form. RPBE's removal energies can be far below the others'. In one test each on Si, TiN and HfO₂, relaxing the slabs in RPBE at its own volume raised them by 1, 5 and 19% (up to 0.65 eV), which closed under a fifth of that difference. A second search, twice as hard and from another seed, ended over 0.05 eV a cell above or below the first in 3 of 78 plain overlayers, and in 33 of 76 rebuilt layers. Those 33 differed by a median 3% of the mean reaction energy (0.04 eV), and four by over 10%. On the same structures and one k-point, VASP differed from our DFT code by a mean 0.7% in both 173 reaction energies (0.01 eV) and 100 removal energies (0.03 eV).", "lowest_structure_in_r²SCAN+rVV10": "The added atoms lie on the surface, and break none of its back bonds.", "reaction_energies_eV (negative is downhill)": [{"reaction": "1/2 H₂(g) → H(surface)", "mean_from_the_starting_surface": {"r²SCAN+rVV10": -0.56, "RPBE": -0.3, "rev-vdW-DF2": -0.45}, "methods_on_its_sign": "they agree", "mean_from_9_to_12_in_the_cell": {"r²SCAN+rVV10": -0.53, "RPBE": -0.26, "rev-vdW-DF2": -0.43}}, {"reaction": "H(g) → H(surface)", "mean_from_the_starting_surface": {"r²SCAN+rVV10": -2.9, "RPBE": -2.59, "rev-vdW-DF2": -2.88}, "methods_on_its_sign": "they agree"}], "taking_off_an_atom": {"about": "The energy to take one atom of the surface into the gas, alone or with ligands from within 5 Å. PET-MAD-S ranked up to 12 unlike atoms that have enough within that reach, mostly with only their own and the nearest others, and DFT relaxed what the easiest of those left behind. That had no further search, so each value is an upper bound on its reaction's energy in this cell. A lone atom was taken from a modified site. Bonds and moves are net changes, since a like atom can drop into the hole. Only these products were tried.", "from_this_surface": [{"leaves_as": "IrH(g)", "its_unpaired_electrons_in_r²SCAN+rVV10": 2, "energy_eV": {"r²SCAN+rVV10": 8.57, "RPBE": 6.84, "rev-vdW-DF2": 8.31}, "methods_on_the_sign": "they agree", "bonds_cut": {"Ir–Ir": 9}, "its_ligands": "It had 1 of its 1 ligand already.", "atoms_tried": 1, "largest_move_of_the_rest_Å": 0.22}], "from_the_starting_surface": [{"leaves_as": "Ir(g)", "its_unpaired_electrons_in_r²SCAN+rVV10": 3, "energy_eV": {"r²SCAN+rVV10": 9.39, "RPBE": 8.04, "rev-vdW-DF2": 9.35}, "methods_on_the_sign": "they agree", "bonds_cut": {"Ir–Ir": 9}, "atoms_tried": 1, "largest_move_of_the_rest_Å": 0.05}]}, "the_modified_layer": {"about": "All in r²SCAN+rVV10, as means over each group. For the surface's own atoms, two numbers are the values before and after the modification. Bonds are judged by distance. A back bond joins two of the starting surface's atoms, other than H and terminal groups, and counts as broken once it's 25% longer or another atom has gone into it. ICOHP (more negative for a stronger covalent bond, and not a bond energy) and the bond order ICOBI come from our DFT code's own, still provisional projection, and compare only between bonds of the same elements. Bader's charges are left out where their basins are in doubt. Löwdin's depend on the projection, and show only trends.", "added_atoms": [{"atoms": "12 H, bonded to 1 Ir", "height_over_those_Å": 1.58, "Bader_charge_e": -0.04, "Löwdin_charge_e": -0.07, "H–Ir": {"length_Å": 1.584, "ICOHP_eV": -3.77, "ICOBI": 0.63}}], "lowest_and_highest_added_atom_over_the_starting_top_Å": [1.61, 1.61], "mean_distance_to_the_nearest_like_added_atom_Å": {"H": 2.71}, "the_surface's_atoms": [{"atoms": "12 Ir, bonded to 1 H of the added atoms", "rise_Å": 0.02, "Bader_charge_e": [-0.07, 0.06], "change_of_Löwdin_charge_e": 0.12, "back_bonds_an_atom": {"before": 9.0, "kept": 9.0}, "kept_back_bonds": {"to": "Ir", "length_Å": [2.699, 2.703], "ICOHP_eV": [-1.53, -1.44], "ICOBI": [0.277, 0.245]}}], "broken_back_bonds_in_the_cell": 0}, "levels_eV": {"work_function_before_and_after": {"r²SCAN+rVV10": [5.65, 5.57], "RPBE": [5.36, 5.3], "rev-vdW-DF2": [5.77, 5.56]}, "its_change": {"r²SCAN+rVV10": -0.08, "RPBE": -0.06, "rev-vdW-DF2": -0.2}}, "other_structures": {"others_that_r²SCAN+rVV10_relaxed_to_within_0.01_to_0.2_eV_a_cell": 0, "some_with_other_sites_or_bonds (which needn't be the next lowest)": [{"r²SCAN+rVV10_energy_above_this_one_eV_a_cell": 1.31, "added_atoms": "6 H bonded to 1 Ir; 6 H bonded to 3 Ir, in an fcc hollow. Broken bonds of the surface's own: 0."}, {"r²SCAN+rVV10_energy_above_this_one_eV_a_cell": 1.33, "added_atoms": "7 H bonded to 3 Ir, in an fcc hollow; 5 H bonded to 1 Ir. Broken bonds of the surface's own: 0."}, {"r²SCAN+rVV10_energy_above_this_one_eV_a_cell": 3.03, "added_atoms": "8 H bonded to 2 Ir; 4 H bonded to 1 Ir. Broken bonds of the surface's own: 24. New ones: 24."}]}, "structure": {"about": "Relaxed in r²SCAN+rVV10, in Cartesian Å, and without its 36 deepest atoms.", "cell": [[9.391, 0.0, 0.0], [-4.695, 8.133, 0.0], [0.0, 0.0, 28.0]], "added": ["H -3.13 5.43 12.40", "H 3.92 1.36 12.40", "H 6.26 0.01 12.40", "H 6.26 2.72 12.40", "H -0.78 6.78 12.40", "H -0.78 1.36 12.40", "H 1.57 0.01 12.40", "H 3.92 4.07 12.40", "H -0.78 4.07 12.40", "H 1.57 5.43 12.40", "H 1.57 2.72 12.40", "H 3.92 6.78 12.40"], "others": ["Ir -3.13 5.42 10.82", "Ir -0.78 1.36 10.82", "Ir -0.78 4.07 10.82", "Ir -0.78 6.78 10.82", "Ir 1.57 5.42 10.82", "Ir 6.26 0.00 10.82", "Ir 3.91 1.36 10.82", "Ir 6.26 2.71 10.82", "Ir 1.57 0.00 10.82", "Ir 1.57 2.71 10.82", "Ir 3.91 4.07 10.82", "Ir 3.91 6.78 10.82", "Ir -3.91 6.78 8.64", "Ir 0.78 1.36 8.64", "Ir -1.56 2.71 8.64", "Ir -1.56 5.42 8.64", "Ir 3.13 0.00 8.64", "Ir 0.78 4.07 8.64", "Ir 0.78 6.78 8.64", "Ir 5.48 1.36 8.64", "Ir 3.13 2.71 8.64", "Ir 3.13 5.42 8.64", "Ir 7.83 0.00 8.64", "Ir 5.48 4.07 8.64"]}, "run_times": ["r²SCAN+rVV10 relaxation of the starting surface in our DFT code, with other functionals' single points (60 atoms): 1,848 s on 16 vCPUs (AMD EPYC).", "r²SCAN+rVV10 relaxations of a gas in our DFT code, with other functionals' single points, 4 runs (1 to 2 atoms): 29 to 1,211 s each on 8 vCPUs (AMD EPYC).", "relaxations with the treatment undone, on the learned potential PET-MAD-S (1.6): 17 s on 32 vCPUs (AMD EPYC 9755).", "r²SCAN+rVV10 relaxations of the surfaces that products leave behind, in our DFT code, with other functionals' single points, 2 runs (59 to 70 atoms): 1,747 to 2,062 s each on 32 vCPUs (Intel Xeon, Intel Xeon 6975P-C).", "basin hopping on the learned potentials PET-MAD-XS and PET-MAD-S (1.6), 2 runs (72 atoms): 1,304 to 1,347 s each on 16 vCPUs (AMD EPYC).", "r²SCAN+rVV10 relaxations of a coverage's candidates in our DFT code, with other functionals' single points, 2 runs (72 atoms): 1,698 to 7,340 s each on 32 vCPUs (AMD EPYC 9755, Intel Xeon).", "relaxations with a learned potential, and not DFT (72 atoms): 2 s on one shared H100."]}